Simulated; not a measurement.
{"formula": "Cu2MgSiSe3S", "space_group": "Cm", "property": "point defect", "of": {"defect": "interstitial H"}, "method": {"name": "HSE06 supercell at one k-point, with the atoms held where r²SCAN left them after a search in PBEsol, and corrected for its size", "program": "VASP 6.6.1, with our DFT code for the band gap and the permittivities, and pydefect 0.10.1 for the correction", "known_error": "Hydrogen's levels were 0.09 eV from measured ones on average in eight semiconductors."}, "notes": ["Charges from +1 to −1 were calculated, in a supercell of 48 atoms whose images lie 10.3 Å apart. There, at one mean-value k-point, away from Γ, VASP relaxed twelve defect structures with PBEsol, and then, with r²SCAN, the best at each charge that the defect held. A relaxation stops, often at its first step in the second functional, once it is predicted to gain under 4 meV more in the first or 8 meV in the second, and that gain is counted. One that runs out of steps may have up to 50 meV left. The size correction (after Kumagai and Oba) uses a static permittivity of 8.8 to 9.1 by axis.", "Only its likeliest places were calculated, so a lower one may have been missed. Only the nearest neighbours are listed, so longer bonds may be left out.", "The remaining notes are on the crystal's structure and ground state.", "r²SCAN puts Cu's and Ag's filled d levels too high, so such a compound's gap is typically 0.6 to 1.1 eV too narrow, and can close."], "structure": {"cell": {"a": 7.922, "b": 7.937, "c": 6.629, "beta": 126.18}, "sites": [["Cu", "4b", 0, 0.2359, 0], ["Mg", "2a", 0.4812, 0, 0.4739], ["Si", "2a", 0.9988, 0, 0.4828], ["Se", "2a", 0.6395, 0, 0.2252], ["Se", "4b", 0.1235, 0.2298, 0.7423], ["S", "2a", 0.0955, 0, 0.2384]], "relaxed_in": "r²SCAN", "starting_structure": "a calculated one from the Open Quantum Materials Database"}, "values": {"host_band_gap_eV": 2.22, "stable_charges": [1, -1], "transition_levels": [{"charges": "+1/-1", "above_valence_band_eV": 0.99, "below_conduction_band_eV": 1.23}]}, "ground_state": {"method": "r²SCAN", "program": "our DFT code", "energy_above_hull_meV_per_atom": 20, "magnetic_order": "none"}, "notes_on_the_results": {"notes": ["VASP then ran HSE06 on three of the defect's structures and on the perfect cell, with the atoms held. Those are the states that were stable in r²SCAN or might become so, and the hybrid hasn't tested any other charge. The valence-band top is the perfect cell's highest level, moved by r²SCAN's step from its k-point to the true top, and the gap of 2.2 eV is HSE06's by our DFT code.", "As the Fermi level rises through the gap, the defect's charge goes from +1 to −1. (+1/−1) lies 0.99 eV above the valence-band top and 1.23 eV below the conduction-band bottom. It takes more than one electron at once (negative U), and there the charge 0 lies 0.85 eV higher by a hydrogen-like estimate.", "Counting from the valence-band top, the study from r²SCAN's energies, in the same gap, has (+1/−1) at 0.93 eV.", "At a charge of +1, it has 1 S at 1.40 Å, and one Cu atom has moved 0.8 Å away from it. At a charge of −1, it has 1 Si at 1.51 Å and 1 Mg at 2.06 Å."]}, "run_times": {"this_property": ["Our DFT code, r²SCAN single point (8 atoms, 60 k-points): 13 s on 4 vCPUs (AMD EPYC).", "Our DFT code, HSE06 single point with band energies (8 atoms, 100 k-points, bands at 3 k-points): 94 s on 16 vCPUs (AMD EPYC).", "Our DFT code, r²SCAN single point with band energies (8 atoms, 5×5×5 k-mesh, bands at 4 k-points): 16 s on 4 vCPUs (AMD EPYC).", "Our DFT code, r²SCAN DFPT Γ-point phonons, permittivity and Born charges with their ground state (8 atoms, 128 k-points, further k-points of its own for the field's response): 67 s on 16 vCPUs (AMD EPYC).", "pydefect, finite-size charge corrections, 14 runs: 2 to 3 s each on 4 vCPUs (AMD EPYC), summing to 31 s.", "Its runs, timed or not, include those on the perfect crystal, and the semilocal search for the defect's structures."]}}